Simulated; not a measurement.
{"what": "Modifying a surface, as before an etch: added S, on bare Al(100)", "coverage": "12 S atoms in the cell, which is 9.4 per nm², or 3/4 for each (1×1) cell of the unreconstructed face", "series": "The coverage changes, through 1, 4, 8, 12, 16 and 24 in the cell.", "method": "Plane-wave PAW DFT in our DFT code, with a smooth cutoff centred on 570 eV, a Γ-centred 3×3 mesh, a dipole correction, and Gaussian smearing of 0.2 eV, extrapolated to zero. Slabs and gases were relaxed in r²SCAN+rVV10. RPBE and rev-vdW-DF2 are single points on the r²SCAN+rVV10 structures and lattice, and of those only rev-vdW-DF2 has dispersion. The cell keeps the untreated lattice, so a modified layer can be strained. Energies have no zero-point, thermal or spin–orbit terms, and none is a barrier. Each slab's energy had a search for lower electronic states, spin-polarised ones included. Each gas is the lowest of a few shapes, in each functional's own lowest spin, which needn't be the measured ground state.", "starting_surface": "Al₈₀, over 127.3 Å². The slab was cut from the bulk crystal, with 5 atomic layers. The lowest 2 are held at the bulk's places.", "search": "Basin hopping with short anneals, on the learned potentials PET-MAD-XS and PET-MAD-S (1.6), which have no spin, tried 19,467 structures, with the added atoms on the surface, in its bonds and beneath it. From the lowest, 200 more were tried on another learned potential. The lowest structures at a lower coverage (repeated at other sites) and with other added elements were also tried here, first on a learned potential. The surface's own atoms could move, but none was added or lost. A structure didn't count if a molecule had come off, if two like added atoms had bonded, if one lay among the held atoms, or if it stood over 6 Å above the starting top. DFT calculated 19 of them and relaxed 5, with PET-MAD-S choosing the optimiser's steps. DFT ranked them without spin, apart from the few that had a search for lower states. The lowest in this cell needn't be the real surface's form, nor one that it can reach.", "known_errors": "This kind's check against measurements passed for structures, and missed for energies and levels. In r²SCAN+rVV10, 25 bond lengths of adatoms on metals, Si and Ge were off by a mean 1.3% (0.03 Å), and the commonest site was right in all 30 layers, though for I on Ni(100) the lowest structure was a rebuilt one, and not the measured overlayer. It overbound H, O, Cl and I on metals by a mean 12% of the bond to the free atom (0.41 eV in 14 cases, against a mark of 8%), and by 28% in the four with a halogen. On those 14, rev-vdW-DF2 erred by 12% and RPBE by 5%. They take the lowest calculated coverage, which can be below the measured one. In r²SCAN+rVV10, eight changes of a work function, ionisation energy or electron affinity were off by a mean 38% (0.51 eV, against a mark of 25%), and 11 of 12 measured signs were right. The largest error was 87% (2.6 eV), for O on diamond, where the search found a rebuilt layer that the real surface needn't have. Against nine measured enthalpies of reactions among main-group gases, the bare electronic energies were off by a mean 2% (0.16 eV) in r²SCAN+rVV10, 8% in RPBE, 5% in rev-vdW-DF2 and 2% in HSE06. Against four of tungsten's fluorides, which also lack spin–orbit coupling, r²SCAN+rVV10 overbound by a mean 7% (0.9 eV). Removal energies haven't been checked against measurements, and aren't etch rates. They can jump by several eV between coverages, with how well the hole heals. Of about 1,600 whose remaining atoms another calculation also reached, a fifth were over 10% lower with the rest in its lowest known form. RPBE's removal energies can be far below the others'. In one test each on Si, TiN and HfO₂, relaxing the slabs in RPBE at its own volume raised them by 1, 5 and 19% (up to 0.65 eV), which closed under a fifth of that difference. A second search, twice as hard and from another seed, ended over 0.05 eV a cell above or below the first in 3 of 78 plain overlayers, and in 33 of 76 rebuilt layers. Those 33 differed by a median 3% of the mean reaction energy (0.04 eV), and four by over 10%. On the same structures and one k-point, VASP differed from our DFT code by a mean 0.7% in both 173 reaction energies (0.01 eV) and 100 removal energies (0.03 eV). Lower structures can still have been missed. A rebuilt layer's shift of levels depends on the structure that its search ended in, which all the methods share. In 76 such layers a second search moved it by a mean 22% (0.24 eV) in r²SCAN+rVV10, and by up to 2 eV, with a change of sign. It moved 78 plain overlayers' shifts by a mean 4%, and seven of those by 0.05 to 0.5 eV.", "lowest_structure_in_r²SCAN+rVV10": "Back bonds broken in the cell: 26. Added atoms that lie beneath a neighbour: 4. Atoms other than H, N, O, S and halogens that lie over 1.2 Å from the starting places that they best match: 5 Al (up to 3.0 Å; 2 lifted by over 1.5 Å, and at most 2.8). New bonds among the surface's own atoms: 3 Al–Al.", "reaction_energies_eV (negative is downhill)": [{"reaction": "1/2 S₂(g) → S(surface)", "mean_from_the_starting_surface": {"r²SCAN+rVV10": -2.62, "RPBE": -2.06, "rev-vdW-DF2": -2.53}, "methods_on_its_sign": "they agree", "mean_from_8_to_12_in_the_cell": {"r²SCAN+rVV10": -2.48, "RPBE": -1.83, "rev-vdW-DF2": -2.34}}, {"reaction": "S(g) → S(surface)", "mean_from_the_starting_surface": {"r²SCAN+rVV10": -5.05, "RPBE": -4.4, "rev-vdW-DF2": -4.99}, "methods_on_its_sign": "they agree"}, {"reaction": "H₂S(g) → S(surface) + H₂(g)", "mean_from_the_starting_surface": {"r²SCAN+rVV10": -1.81, "RPBE": -1.29, "rev-vdW-DF2": -1.76}, "methods_on_its_sign": "they agree"}], "taking_off_an_atom": {"about": "The energy to take one atom of the surface into the gas, alone or with ligands from within 5 Å. PET-MAD-S ranked up to 12 unlike atoms that have enough within that reach, mostly with only their own and the nearest others, and DFT relaxed what the easiest of those left behind. That had no further search, so each value is an upper bound on its reaction's energy in this cell. A lone atom was taken from a modified site. Bonds and moves are net changes, since a like atom can drop into the hole. Only these products were tried.", "from_this_surface": [{"leaves_as": "Al(g)", "its_unpaired_electrons_in_r²SCAN+rVV10": 1, "energy_eV": {"r²SCAN+rVV10": 3.68, "RPBE": 3.1, "rev-vdW-DF2": 3.34}, "methods_on_the_sign": "they agree", "bonds_cut": {"Al–Al": 6, "Al–S": 2}, "net_bonds_gained_by_the_rest": {"Al–Al": -1}, "atoms_tried": 12, "largest_move_of_the_rest_Å": 1.56}], "from_the_starting_surface": [{"leaves_as": "Al(g)", "its_unpaired_electrons_in_r²SCAN+rVV10": 1, "energy_eV": {"r²SCAN+rVV10": 4.15, "RPBE": 3.53, "rev-vdW-DF2": 3.69}, "methods_on_the_sign": "they agree", "bonds_cut": {"Al–Al": 8}, "atoms_tried": 1, "largest_move_of_the_rest_Å": 0.09}]}, "the_modified_layer": {"about": "All in r²SCAN+rVV10, as means over each group. For the surface's own atoms, two numbers are the values before and after the modification. Bonds are judged by distance. A back bond joins two of the starting surface's atoms, other than H and terminal groups, and counts as broken once it's 25% longer or another atom has gone into it. ICOHP (more negative for a stronger covalent bond, and not a bond energy) and the bond order ICOBI come from our DFT code's own, still provisional projection, and compare only between bonds of the same elements. Bader's charges are left out where their basins are in doubt. Löwdin's depend on the projection, and show only trends.", "added_atoms": [{"atoms": "7 S, bonded to 3 Al", "height_over_those_Å": 1.26, "Bader_charge_e": -1.59, "Löwdin_charge_e": -0.26, "S–Al": {"length_Å": 2.312, "range_Å": [2.23, 2.39], "ICOHP_eV": -4.73, "ICOBI": 0.66}}, {"atoms": "3 S, bonded to 3 Al, with at least one of those over 0.6 Å above it", "height_over_those_Å": 0.85, "Bader_charge_e": -1.61, "Löwdin_charge_e": -0.28, "S–Al": {"length_Å": 2.322, "range_Å": [2.24, 2.43], "ICOHP_eV": -4.64, "ICOBI": 0.64}}, {"atoms": "1 S, bonded to 2 Al", "height_over_those_Å": 1.64, "Bader_charge_e": -1.5, "Löwdin_charge_e": -0.38, "S–Al": {"length_Å": 2.2, "ICOHP_eV": -6.28, "ICOBI": 0.95}}, {"atoms": "1 S, bonded to 5 Al, with at least one of those over 0.6 Å above it", "height_over_those_Å": -0.28, "Bader_charge_e": -1.82, "Löwdin_charge_e": -0.28, "S–Al": {"length_Å": 2.465, "range_Å": [2.4, 2.56], "ICOHP_eV": -3.09, "ICOBI": 0.4}}], "lowest_and_highest_added_atom_over_the_starting_top_Å": [0.97, 4.31], "mean_distance_to_the_nearest_like_added_atom_Å": {"S": 3.36}, "the_surface's_atoms": [{"atoms": "2 Al, bonded to 1 S of the added atoms", "rise_Å": -0.21, "Bader_charge_e": [0.0, null], "change_of_Löwdin_charge_e": 0.12, "back_bonds_an_atom": {"before": 8.0, "kept": 7.5, "broken": 0.5, "new": {"Al": 0.5}}, "kept_back_bonds": {"to": "Al", "length_Å": [2.841, 2.798], "ICOHP_eV": [-2.03, -1.92], "ICOBI": [0.316, 0.27]}}, {"atoms": "6 Al, bonded to 2 S of the added atoms", "rise_Å": 0.1, "Bader_charge_e": [0.0, 1.09], "change_of_Löwdin_charge_e": 0.26, "back_bonds_an_atom": {"before": 8.0, "kept": 6.8, "broken": 1.2, "new": {"Al": 0.2}}, "kept_back_bonds": {"to": "Al", "length_Å": [2.841, 2.941], "ICOHP_eV": [-2.03, -1.6], "ICOBI": [0.315, 0.231]}}, {"atoms": "5 Al, bonded to 3 S of the added atoms", "rise_Å": 0.33, "Bader_charge_e": [0.0, 1.44], "change_of_Löwdin_charge_e": 0.39, "back_bonds_an_atom": {"before": 8.0, "kept": 5.2, "broken": 2.8, "new": {"Al": 0.4}}, "kept_back_bonds": {"to": "Al", "length_Å": [2.838, 3.069], "ICOHP_eV": [-2.1, -1.23], "ICOBI": [0.325, 0.178]}}, {"atoms": "2 lifted Al, bonded to 4 S of the added atoms", "rise_Å": 2.67, "Bader_charge_e": [0.0, 2.33], "change_of_Löwdin_charge_e": 0.68, "back_bonds_an_atom": {"before": 8.0, "kept": 2.5, "broken": 5.5}, "kept_back_bonds": {"to": "Al", "length_Å": [2.82, 3.125], "ICOHP_eV": [-2.58, -0.55], "ICOBI": [0.39, 0.063]}}], "broken_back_bonds_in_the_cell": 26}, "levels_eV": {"work_function_before_and_after": {"r²SCAN+rVV10": [4.42, 4.78], "RPBE": [4.24, 4.62], "rev-vdW-DF2": [4.44, 4.89]}, "its_change": {"r²SCAN+rVV10": 0.36, "RPBE": 0.38, "rev-vdW-DF2": 0.45}}, "other_structures": {"others_that_r²SCAN+rVV10_relaxed_to_within_0.01_to_0.2_eV_a_cell": 1, "some_with_other_sites_or_bonds (which needn't be the next lowest)": [{"r²SCAN+rVV10_energy_above_this_one_eV_a_cell": 0.42, "added_atoms": "3 S bonded to 2 Al; 3 S bonded to 3 Al; 3 S bonded to 3 Al, with at least one of those over 0.6 Å above it; 2 S bonded to 4 Al, with at least one of those over 0.6 Å above it; 1 S bonded to 4 Al. Broken bonds of the surface's own: 32. New ones: 2."}]}, "structure": {"about": "Relaxed in r²SCAN+rVV10, in Cartesian Å, and without its 48 deepest atoms.", "cell": [[11.281, 0.0, 0.0], [0.0, 11.281, 0.0], [0.0, 0.0, 27.0]], "added": ["S 9.45 7.37 14.36", "S 5.95 6.86 12.59", "S 0.42 9.84 11.92", "S 0.45 6.20 11.76", "S 6.07 10.21 11.73", "S 8.72 4.62 11.70", "S 3.33 4.24 11.58", "S 9.07 0.43 11.52", "S 3.20 0.74 11.50", "S 6.29 2.40 11.45", "S 0.35 2.68 11.32", "S 8.87 7.99 11.03"], "others": ["Al 8.14 6.51 12.81", "Al 10.65 7.99 12.63", "Al 4.92 5.68 10.83", "Al 6.39 8.23 10.68", "Al 4.26 2.48 10.43", "Al 7.08 0.52 10.39", "Al 9.90 5.94 10.24", "Al 4.30 10.42 10.23", "Al 10.04 10.10 10.17", "Al 7.11 4.10 10.05", "Al 1.57 4.14 9.97", "Al 3.76 7.82 9.95", "Al 1.58 1.27 9.95", "Al 10.03 1.76 9.93", "Al 1.65 9.59 9.92", "Al 1.32 6.96 9.78", "Al 5.67 5.64 8.20", "Al 0.00 0.04 8.08", "Al 5.64 8.49 8.06", "Al 5.62 0.04 8.03", "Al 8.45 2.84 8.02", "Al 11.21 8.48 8.02", "Al 8.42 8.54 8.01", "Al 2.91 5.64 8.00", "Al 8.43 0.02 8.00", "Al 2.84 2.77 7.99", "Al 5.59 2.84 7.97", "Al 8.44 5.67 7.96", "Al 11.24 5.58 7.95", "Al 2.82 11.21 7.89", "Al 0.01 2.85 7.82", "Al 2.83 8.45 7.66"]}, "run_times": ["r²SCAN+rVV10 relaxation of the starting surface in our DFT code, with other functionals' single points (80 atoms): 483 s on 16 vCPUs (AMD EPYC).", "r²SCAN+rVV10 relaxations of a gas in our DFT code, with other functionals' single points, 5 runs (1 to 3 atoms): 29 to 1,029 s each on 8 vCPUs (AMD EPYC).", "relaxations with the treatment undone, on the learned potential PET-MAD-S (1.6): 27 s on 32 vCPUs (AMD EPYC 9755).", "r²SCAN+rVV10 relaxations of the surfaces that products leave behind, in our DFT code, with other functionals' single points, 2 runs (79 to 91 atoms): 366 to 446 s each on 32 vCPUs (AMD EPYC, Intel Xeon).", "basin hopping on the learned potentials PET-MAD-XS and PET-MAD-S (1.6), 2 runs (92 atoms): 2,088 to 2,268 s each on 16 vCPUs (AMD EPYC, Intel Xeon).", "random changes to structures, with no calculation: 9 s on 4 vCPUs (AMD EPYC).", "relaxations with a learned potential, and not DFT, 4 runs (92 atoms): 1 to 8 s each on one shared H100.", "r²SCAN+rVV10 relaxations of a coverage's candidates in our DFT code, with other functionals' single points (92 atoms): 813 s on 32 vCPUs (AMD EPYC)."]}